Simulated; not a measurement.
{"formula": "Ti5CrIr4", "space_group": "P4/mmm", "property": "plasma frequency and Fermi velocity", "method": {"name": "r²SCAN", "program": "The DFT code and BoltzTraP2 26.3.1", "known_error": "In our tests on 28 metals, its plasma frequencies missed the measured ones by 13% in the median and were mostly too high, most of all in the magnets Fe and FeSn, at 1.7 and 2.6 times the measured."}, "notes": ["BoltzTraP2 interpolated the bands from 1265 irreducible k-points. The sums over the Fermi surface are at 300 K, without spin–orbit coupling. The plasma frequency is Drude's, unscreened. All electrons are taken to have one mean free path λ, which isn't calculated. Correlations that make electrons heavier are left out.", "These are the figures of the magnetic order that is given, and can change much with that order.", "The remaining notes are on the crystal's structure and ground state.", "r²SCAN puts the magnetic metals Cr, Fe and Co too low in energy beside many of their compounds, so one that has been made can seem unstable, most of all where that element is among its competing phases.", "r²SCAN can give a metal moments that are too large, or that the real one lacks, and can choose the wrong order."], "caution": "The crystal's structure or ground state is in some doubt; see the notes after the results.", "structure": {"cell": {"a": 3.117, "c": 15.115}, "sites": [["Ti", "1a", 0, 0, 0], ["Ti", "2g", 0, 0, 0.2011], ["Ti", "2g", 0, 0, 0.4057], ["Cr", "1d", 0.5, 0.5, 0.5], ["Ir", "2h", 0.5, 0.5, 0.0995], ["Ir", "2h", 0.5, 0.5, 0.2986]], "relaxed_in": "r²SCAN", "starting_structure": "a calculated one from the Alexandria database"}, "values": {"plasma_frequency_eV": 4.19, "rms_fermi_velocity_1e5_m_per_s": 3.42, "resistivity_times_mean_free_path_1e-16_ohm_m2": 10.0, "lowest_plasma_frequency_eV": 1.58, "highest_plasma_frequency_eV": 5.01, "resistivity_times_mean_free_path_along_best_axis_1e-16_ohm_m2": 7.08, "resistivity_times_mean_free_path_along_worst_axis_1e-16_ohm_m2": 62.1}, "ground_state": {"method": "r²SCAN", "program": "dft", "energy_above_hull_meV_per_atom": 84, "magnetic_order": "antiferromagnetic", "kind_of_order_is_decided_in_this_method": false}, "notes_on_the_results": {"notes": ["The plasma frequency is 5.01 eV in the ab plane and 1.58 along c, with a root mean square of 4.19. On their own k-mesh, these sums have 0.85 states per eV and atom at the Fermi level.", "The resistivity times λ is 7.08 × 10⁻¹⁶ Ω m² in the ab plane and 62.1 along c, with a harmonic mean of 10.0.", "The remaining notes are on the crystal's structure and ground state.", "Started from a learned potential's guess instead, DFT relaxes the crystal into another form, with space group P4/mmm and 14.70 Å³ per atom, which is 26 meV per atom lower, and which the energy above the hull doesn't count.", "The magnetic order is undecided, since the lowest states are too close to rank with confidence."]}, "run_times": {"this_property": ["r²SCAN single point with band energies, 17 runs (20 atoms, 288 k-points, spin-polarised): from 54 s (bands at 108 k-points) to 1.8 min (bands at 160 k-points) on 16 vCPUs, summing to 23 min.", "BoltzTraP2, band interpolation and Boltzmann transport, 5 runs (20 atoms): from 5 s (40 bands, 42 irreducible k-points) to 25 s (42 bands, 1,265 irreducible k-points) on 4 vCPUs (AMD EPYC), summing to 54 s.", "Together these used 6.3 vCPU-hours."]}}